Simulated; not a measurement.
{"formula": "Nb3Br8", "space_group": "R-3m", "property": "relaxed structure and ground state", "method": {"name": "BEEF-vdW", "program": "VASP 6.6.1", "in_general": "The crystal is relaxed with density functional theory in VASP, a plane-wave PAW code, using BEEF-vdW, a nonlocal van der Waals functional that was trained on molecules, solids and surfaces, with spin. DFT starts from a learned potential's guess (PET-MAD or PET-OMat) where that lies near the starting structure, and from the starting structure too where the guess goes far. A few collinear magnetic orders are tried wherever a moment survives, and the relaxation keeps the starting symmetry unless such an order lowers it. All this is at 0 K, for perfectly ordered crystals, without zero-point energy, spin–orbit coupling or a Hubbard U. VASP gives the energies, forces and stresses, and our own optimiser moves the atoms and the cell, with the stress corrected for the finite cutoff."}, "structure": {"cell": {"a": 7.209, "c": 41.463}, "sites": [["Nb", "18h", 0.1337, 0.8663, 0.4155], ["Br", "6c", 0, 0, 0.2166], ["Br", "6c", 0, 0, 0.3673], ["Br", "18h", 0.1648, 0.8352, 0.9527], ["Br", "18h", 0.1647, 0.8353, 0.5419]], "relaxed_in": "BEEF-vdW", "starting_structure": "a measured one from the Crystallography Open Database", "before_relaxation": {"space_group": "R-3m", "cell": {"a": 7.08, "c": 38.975}, "sites": [["Nb", "18h", 0.1357, 0.8643, 0.4159], ["Br", "6c", 0, 0, 0.2152], ["Br", "6c", 0, 0, 0.3648], ["Br", "18h", 0.163, 0.837, 0.9545], ["Br", "18h", 0.1663, 0.8337, 0.5398]]}}, "values": {"volume_Å3_per_atom": 28.27, "density_g_per_cm3": 4.9, "formation_energy_eV_per_atom": -0.92, "band_gap_eV": 0.37, "least_direct_gap_eV": 0.44, "magnetic_order": "antiferromagnetic", "net_spin_moment_μB_per_formula_unit": 0.0, "largest_atomic_spin_moment_μB": 0.17}, "measured": ["Measured at an unlisted temperature: a = 7.080 Å and c = 38.975 Å (Journal of the Less-Common Metals 11, 31, 1966; COD 1539108). The relaxed volume is 10.3% larger. In the measured cell, the relaxed fractional coordinates put every atom within 0.10 Å of its measured place."], "notes_on_the_results": {"notes": ["Relaxed Nb₃Br₈: space group R-3m, 22 atoms in the primitive cell, 28.27 Å³ per atom, 4.90 g/cm³", "Neighbours: Nb has 6 Br at 2.59 to 2.87 Å and 2 Nb at 2.89 Å [NbBr₆ octahedron, uneven bonds, angles 79 to 111°]. Br1 has 3 Nb at 2.87 Å. Br2 has 3 Nb at 2.60 Å. Br3 has 2 Nb at 2.74 Å (104° apart). Br4 has 2 Nb at 2.59 Å (68° apart).", "The strongest bonds, judged by their lengths, form layers, and the shortest contact between those is Br–Br at 3.97 Å.", "Formation energy: −0.920 eV per atom, from bcc Nb (space group Im-3m) and solid Br₂ (space group Cmce).", "Magnetism: antiferromagnetic, with no net moment. Spins are parallel out to 6.28 Å, and opposed in all of the Nb–Nb pairs at 6.86 Å and in 1/4 at 7.21 Å. The spins form alternating (001) layers, 6.8 to 7.0 Å apart. The moments within atomic spheres, whose radii are about 0.4 of each atom's shortest bond and so grow with it, are Nb ±0.17 μB.", "This is the lowest state found from eight collinear starts. On the structure relaxed from parallel spins, rougher runs with fewer k-points give the states these energies in meV per Nb, by the share of Nb–Nb pairs that are opposed: this order (none at 4.32 Å, all at 6.86 Å and all at 7.29 Å), −7.2; 2/3 at 4.32 Å, 1/3 at 6.86 Å and all at 7.29 Å, −6.3; none at 4.32 Å, all at 6.86 Å and none at 7.29 Å, −0.4; parallel, 0. With each relaxed and with the full k-points, this state lies 7.7 meV per Nb below parallel spins. The list leaves out further states, from +0.7 up.", "Band gap (BEEF-vdW): 0.37 eV, indirect, from the zone-boundary point k = (0, 0, 1.5) to the zone-boundary point k = (0, 0.5, 1). The least direct gap is 0.44 eV, at the zone-boundary point k = (0, 0, 1.5). Here k is in the reciprocal axes of the conventional cell."]}, "run_times": {"this_calculation": ["VASP, BEEF-vdW single point, 11 runs: from 1.9 min (22 atoms, 16 k-points, spin-polarised, light settings) to 17 min (44 atoms, 8 k-points, spin-polarised, light settings) on 32 vCPUs, summing to 71 min.", "The learned potential PET-OMat, finite-difference Hessian to precondition DFT's relaxation, 3 runs (22 atoms): 6 to 12 s each on 4 vCPUs (AMD EPYC), summing to 28 s.", "VASP, BEEF-vdW relaxation, 3 runs (22 atoms, spin-polarised): from 7.8 min (32 k-points, 3 steps) to 16 min (25 k-points, 5 steps) on 32 vCPUs, summing to 35 min.", "VASP, BEEF-vdW single point with band energies (22 atoms, 32 k-points, bands at 74 k-points, spin-polarised): 20 min on 32 vCPUs (AMD EPYC).", "Together these used 67 vCPU-hours."]}}